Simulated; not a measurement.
{"formula": "BaAg2Te2", "space_group": "P-3m1", "property": "orbital make-up of the electronic states", "method": {"name": "r²SCAN+rVV10, with Löwdin's projections of the states", "program": "our DFT code", "known_error": "In our tests on 61 crystals, our DFT code and VASP agreed within 0.05 eV on a centre and 1 point on a share nine times in ten, but another choice of orbitals often changes a share by 10 to 60% of itself, and typically moves a centre by 0.1 eV, or by 0.3 for an early metal's d and 0.7 for a metal's p."}, "notes": ["Our DFT code projects the states on free atoms' orbitals, made orthogonal by Löwdin's method, and our own script averages over energy, so counts and shares are approximate.", "A shell's centre is the mean energy of the middle 80% of its filled states, over all its element's atoms, and its marks are the means around their 10% and 90% points. Its count includes its share of the bonds, so a formally empty shell has one too.", "Energies are from the valence-band top, and states are counted down to −12 eV, or −17 for Ba 5p, Te 5s and Te 5p. A shell may have gaps between its marks, so its centre is a mean and needn't be a level. Weight in a distant band can pull a mark far out, and the centre too.", "The shares of the highest filled and the lowest empty state are means over any states that are degenerate with them. Those within 0.3 eV can differ, since a flatter band nearby can outweigh that state.", "The empty d shell of Ba is projected on for the shares, and not for the counts.", "The d shell of Ba is wide enough to take in part of the neighbours' states, so its weight in the filled states can be too high.", "These states are calculated without spin–orbit coupling, which would split Ba 5p and Te 5p.", "The remaining notes are on the crystal's structure and ground state.", "r²SCAN+rVV10 puts Cu's and Ag's filled d levels too high, so such a compound's gap is typically 0.6 to 1.1 eV too narrow, and can close.", "With spin–orbit coupling a gap in r²SCAN+rVV10 is usually too narrow, so it needn't be nearer the real one than the gap without."], "caution": "Some of these results are doubtful; see the notes after them.", "values": {"filled_shells": {"Ag 4d": {"electrons_per_atom": 9.9, "centre_eV": -3.99, "lower_mark_eV": -4.6, "upper_mark_eV": -2.5}, "Ba 5p": {"electrons_per_atom": 6.0, "centre_eV": -13.45, "lower_mark_eV": -13.7, "upper_mark_eV": -12.7}, "Te 5s": {"electrons_per_atom": 1.8, "centre_eV": -10.95, "lower_mark_eV": -11.8, "upper_mark_eV": -9.0}, "Te 5p": {"electrons_per_atom": 5.1, "centre_eV": -2.46, "lower_mark_eV": -4.6, "upper_mark_eV": -0.8}}, "shares_within_0.3_eV_of_the_valence_band_top_percent": {"Te 5p": 74, "Ag 4d": 19, "Ba 5d": 3, "the rest": 3}, "shares_within_0.3_eV_of_the_conduction_band_bottom_percent": {"Te 5s": 23, "Ba 5d": 9, "Te 5p": 5, "Ag 4d": 1, "the rest": 63}, "shares_of_the_highest_filled_state_percent": {"Te 5p": 78, "Ag 4d": 19, "the rest": 2}, "shares_of_the_lowest_empty_state_percent": {"Te 5s": 33, "Ba 5d": 3, "Te 5p": 1, "the rest": 63}}, "structure": {"cell": {"a": 4.759, "c": 7.841}, "sites": [["Ag", "2d", "1/3", "2/3", 0.3658], ["Ba", "1a", 0, 0, 0], ["Te", "2d", "1/3", "2/3", 0.7364]], "relaxed_in": "r²SCAN+rVV10", "starting_structure": "a calculated one from the Alexandria database"}, "ground_state": {"method": "r²SCAN+rVV10", "program": "our DFT code", "energy_above_hull_meV_per_atom": 36, "magnetic_order": "none"}, "notes_on_the_results": {"notes": ["The highest energy at which Ba 5p holds most of the states is −13.27 eV, and the next band begins 1.75 eV above that.", "The rest of the states lies in shells that aren't named, such as most elements' outer s, or in no orbital, as between the atoms. At the conduction-band bottom it is so large that the named shells are a poor description. Most metals' empty p shells aren't projected on, so their neighbours' counts and shares take in part of that weight.", "The remaining notes are on the crystal's structure and ground state.", "The crystal lies 36 meV per atom above another structure of this formula, one from the Materials Project in space group Pnma."]}, "run_times": {"this_property": ["Our DFT code, r²SCAN+rVV10 single point with density of states, 2 runs (5 atoms, 144 k-points, 1,372-point k-mesh for the density of states): 8 to 10 s each on 16 vCPUs (AMD EPYC).", "Of these, the runs added for the analysis of the shells (methods run: r²SCAN+rVV10) used 2.7 vCPU-minutes.", "Of these, the runs added for the analysis of the band edges (methods run: r²SCAN+rVV10) used 2.1 vCPU-minutes.", "A calculation may also rest on runs that weren't added for it."]}}